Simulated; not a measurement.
{"formula": "Na2TlPuBr6", "space_group": "R3", "property": "magnetic ground state among collinear orders", "method": {"name": "r²SCAN+U (U = 1 eV on Pu)", "program": "dft", "known_error": "Our tests don't give its error for the magnetic order of a compound of Np or Pu, and it can choose the wrong order, or give one to a crystal that really has none."}, "notes": ["The moments are spins alone, and a site's is that within a sphere whose radius is about 0.4 of its atom's shortest bond.", "The values with spin–orbit coupling rest on a further run, with no atom moved and the spins started along c. All the others leave it out. A small change in an actinide's spin doesn't show that the coupling matters little.", "The moments on plutonium are the spins alone, without the orbital moment, which opposes the spin and is usually as large or larger. The real moments on plutonium, and their order, may be quite different, or they may vanish. With five 5f electrons plutonium's real moment is about 1 μB at most, and with six it is zero, so a larger spin here doesn't mean a larger real moment.", "With spin–orbit coupling a gap in r²SCAN+U is usually too narrow, so it needn't be nearer the real one than the gap without."], "caution": "Some of these results are doubtful; see the notes after them.", "structure": {"cell": {"a": 7.574, "c": 20.695}, "sites": [["Na", "3a", 0, 0, 0], ["Na", "3a", 0, 0, 0.4859], ["Tl", "3a", 0, 0, 0.1971], ["Pu", "3a", 0, 0, 0.6791], ["Br", "9b", -0.0015, 0.3418, 0.4167], ["Br", "9b", 0.0182, 0.6132, 0.2552]], "relaxed_in": "r²SCAN+U (U = 1 eV on Pu)", "starting_structure": "a calculated one from the Alexandria database"}, "values": {"magnetic_order": "ferromagnetic", "kind_of_order_is_decided_in_this_method": false, "net_moment_μB_per_formula_unit": 5.0, "magnetisation_T": 0.17, "site_moments_μB": {"Pu": 4.82}, "with_spin_orbit": {"sizes_of_spin_moments_μB": {"Pu": 4.65}, "net_spin_moment_μB_per_formula_unit": 4.86}, "without_it_on_the_same_k_points": {"sizes_of_spin_moments_μB": {"Pu": 4.82}, "net_spin_moment_μB_per_formula_unit": 5.0}, "list_of_orders": [{"order": "parallel spins", "energy_meV_per_magnetic_atom": 0}, {"order": "spins opposed in none of the Pu–Pu pairs at 7.57 Å and all at 8.16 Å", "energy_meV_per_magnetic_atom": 0.1}, {"order": "spins opposed in half of the Pu–Pu pairs at 7.57 Å and all at 8.16 Å", "energy_meV_per_magnetic_atom": 0.1}, {"order": "spins opposed in all of the Pu–Pu pairs at 7.57 Å and none at 8.16 Å", "energy_meV_per_magnetic_atom": 0.1}]}, "ground_state": {"method": "r²SCAN+U", "program": "dft", "energy_above_hull_meV_per_atom": 27}, "notes_on_the_results": {"notes": ["By their coarse meshes of k-points, the list's energies can be several meV off.", "The magnetic order is undecided, since the lowest states are too close to rank with confidence. One of them has opposed spins and no net moment, and the values are for another. The spins lie 7.6 Å or more apart and hardly couple, so they would be paramagnetic at all but the lowest temperatures.", "This is the lowest state found from eight collinear starts. The list's distances and energies, per Pu, are from rougher runs with fewer k-points, on the structure relaxed from parallel spins. With the full k-points, and relaxed only where that promised a gain, the best other state lies 0.1 meV per Pu higher. The list leaves out further states, from +0.1 up.", "An order of the f orbitals strains the crystal by up to 0.2% and shifts atoms by up to 0.04 Å, which is averaged out in the structure that is given. Before that averaging, Pu has 6 Br at 2.89 to 2.92 Å.", "The electrons with a U may settle in several states, and this is the lowest that a search found in this cell. The orbitals with a U have less symmetry than the starting structure, and the atoms were free to follow. A run that starts from free atoms' orbitals, with high parallel spins, ends instead in another insulating state. That lies 5 meV per atom above the lowest state that a search of the orbitals finds, with both on a starting guess that a learned potential had relaxed and DFT hadn't."]}}